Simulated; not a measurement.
{"formula": "Mn3As2", "space_group": "Cmc2_1", "property": "magnetic ground state among collinear orders", "method": {"name": "r²SCAN", "program": "dft", "known_error": "On metals of V to Ni other than oxides and halides in our tests, it told rightly whether a magnet has a net moment or is an antiferromagnet in 82 of 96, made strong magnets' net moments 14% too large on average, and gave moments to 13 of 22 that have no magnetic order. Its competing phases and elements may have used one too. Put on one zero, their energies agreed within 0.13 meV per atom in nine of ten, but about one magnetic run in fifty ended in another state."}, "notes": ["The moments are spins alone, and a site's is that within a sphere whose radius is about 0.4 of its atom's shortest bond.", "A label such as Mn1 counts that element's sites, in the structure's order.", "Plain r²SCAN's moments in the antiferromagnetic metals that we tested were about right where the measured ones are large, but 1 to 2 μB too high where those are about 2 μB or less. Plain r²SCAN also gives moments, small or large, to many metals that have no magnetic order.", "r²SCAN's large moments on Mn made several metals' volumes over 5% too large in our tests."], "caution": "Some of these results are doubtful; see the notes after them.", "structure": {"cell": {"a": 3.764, "b": 13.748, "c": 13.254}, "sites": [["Mn", "4a", 0, 0.0321, 0], ["Mn", "4a", 0, 0.1004, 0.3307], ["Mn", "4a", 0, 0.1765, 0.5823], ["Mn", "4a", 0, 0.2316, 0.8727], ["Mn", "4a", 0, 0.3743, 0.6699], ["Mn", "4a", 0, 0.428, 0.3052], ["As", "4a", 0, 0.0102, 0.6868], ["As", "4a", 0, 0.2526, 0.2254], ["As", "4a", 0, 0.3399, 0.4846], ["As", "4a", 0, 0.4004, 0.9553]], "relaxed_in": "r²SCAN", "starting_structure": "a calculated one from the Materials Project"}, "values": {"magnetic_order": "antiferromagnetic", "kind_of_order_is_decided_in_this_method": true, "net_moment_μB_per_formula_unit": 0.0, "site_moments_μB": {"Mn1": [3.87, -3.87], "Mn2": [3.57, -3.57], "Mn3": [4.15, -4.15], "Mn4": [3.92, -3.92], "Mn5": [3.87, -3.87], "Mn6": [3.99, -3.99], "As1": [0.04, -0.04]}, "list_of_orders": [{"order": "the ground state's order (spins opposed in all of the Mn2–Mn5 pairs at 2.86 Å, all of the Mn1–Mn2 pairs at 2.89 Å, all of the Mn3–Mn5 pairs at 2.96 Å and all of the Mn2–Mn6 pairs at 3.04 Å)", "energy_meV_per_magnetic_atom": -223}, {"order": "spins opposed in all of the Mn2–Mn5 pairs at 2.86 Å, all of the Mn1–Mn2 pairs at 2.89 Å, none of the Mn3–Mn5 pairs at 2.96 Å and none of the Mn2–Mn6 pairs at 3.04 Å", "energy_meV_per_magnetic_atom": -196}, {"order": "spins opposed in all of the Mn2–Mn5 pairs at 2.86 Å, all of the Mn1–Mn2 pairs at 2.89 Å, all of the Mn3–Mn5 pairs at 2.96 Å and none of the Mn2–Mn6 pairs at 3.04 Å", "energy_meV_per_magnetic_atom": -186}, {"order": "parallel spins", "energy_meV_per_magnetic_atom": 0}]}, "measured": ["Measured on Mn3As2 (C2/m): net moment 0.198 μB/atom (in a field of 10 kOe, at a low temperature, by magnetometry, on a powder).", "Measured on Mn3As2 (C2/m): saturation moment per atom 0.1938 μB (magnetometry)."], "ground_state": {"method": "r²SCAN", "program": "dft", "energy_above_hull_meV_per_atom": 29}, "notes_on_the_results": {"notes": ["By their coarse meshes of k-points, the list's energies can be several meV off.", "The crystal lies 29 meV per atom above another structure of this formula, one from our own calculations in space group Ibam.", "Spins are opposed in all of the Mn2–Mn5 pairs at 2.86 Å and in all of the Mn1–Mn2 pairs at 2.89 Å.", "This is the lowest state found from 77 collinear starts. The list's distances and energies, per Mn, are from rougher runs with fewer k-points, on one structure close to the final one. With the two compared states relaxed and with the full k-points, this state lies 160 meV per Mn below parallel spins. The list leaves out further states, from −173 up."]}}